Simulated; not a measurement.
{"formula": "Be2C", "space_group": "Fm-3m", "property": "point defect", "of": {"defect": "C vacancy"}, "method": {"name": "HSE06 supercell at one k-point, with the atoms held where r²SCAN left them after a search in PBEsol, and corrected for its size", "program": "VASP 6.6.1, with our DFT code for the band gap and the permittivities, and pydefect 0.10.1 for the correction", "known_error": "Seven anion vacancies' levels were 0.5 eV from measured ones on average."}, "notes": ["Charges from +4 to 0 were calculated, in a supercell of 108 atoms whose images lie 9.7 Å apart. There, at one mean-value k-point, away from Γ, VASP relaxed ten defect structures with PBEsol, and then, with r²SCAN, the best at each charge that the defect held. A relaxation stops, often at its first step in the second functional, once it is predicted to gain under 4 meV more in the first or 8 meV in the second, and that gain is counted. One that runs out of steps may have up to 50 meV left. The size correction (after Kumagai and Oba) uses a static permittivity of 14.5.", "The remaining notes are on the crystal's structure and ground state.", "The gap in r²SCAN is typically 20 to 30% too narrow, by our tests."], "caution": "Some of these results are doubtful; see the notes after them.", "values": {"host_band_gap_eV": 1.91, "stable_charges": [2, 1, 0], "further_charges_may_be_stable": true, "transition_levels": [{"charges": "+2/+1", "above_valence_band_eV": 1.56, "below_conduction_band_eV": 0.36}, {"charges": "+1/0", "above_valence_band_eV": null, "below_conduction_band_eV": null}]}, "structure": {"cell": {"a": 4.321}, "sites": [["Be", "8c", 0.25, 0.25, 0.25], ["C", "4a", 0, 0, 0]], "relaxed_in": "r²SCAN", "starting_structure": "a measured one from the Crystallography Open Database"}, "ground_state": {"method": "r²SCAN", "program": "our DFT code", "energy_above_hull_meV_per_atom": 0, "magnetic_order": "none"}, "notes_on_the_results": {"notes": ["VASP then ran HSE06 on four of the defect's structures and on the perfect cell, with the atoms held. Those are the states that were stable in r²SCAN or might become so, and the hybrid hasn't tested any other charge. The valence-band top is the perfect cell's highest level, moved by r²SCAN's step from its k-point to the true top, and the gap of 1.9 eV is HSE06's by our DFT code.", "A carrier that is widely spread in r²SCAN isn't shown to be localised in the hybrid. In so small a cell its exchange with itself and the size correction then make its level too deep, so that isn't settled.", "As the Fermi level rises through the gap, the defect's charge goes from +2 to +1, then 0. (+2/+1) lies 1.56 eV above the valence-band top and 0.36 eV below the conduction-band bottom. (+1/0) isn't settled, and came out 1.91 eV above the valence-band top and 0.01 eV below the conduction-band bottom. No negative state was found to be stable in the gap.", "Counting from the valence-band top, the study from r²SCAN's energies, in the same gap, has (+2/+1) at 1.57 eV; (+1/0) not settled.", "At a charge of +2, its 8 nearest Be (at first 1.87 Å away) move about 0.1 Å outwards. At a charge of +1, with one unpaired electron and 62% of the atoms' spin on four Be, its 8 nearest Be (at first 1.87 Å away) move about 0.1 Å outwards. At a charge of 0, its 8 nearest Be (at first 1.87 Å away) move about 0.05 Å outwards.", "No run was made at a negative charge, since the search stops where PBEsol shows no level of the defect's own for more electrons, so such a state isn't ruled out."]}, "run_times": {"this_property": ["Our DFT code, r²SCAN single point (3 atoms, 432 k-points): 4 s on 4 vCPUs (AMD EPYC).", "Our DFT code, HSE06 single point with band energies (3 atoms, 432 k-points, bands at 1 k-point): 5 s on 16 vCPUs (AMD EPYC).", "Our DFT code, r²SCAN single point with band energies (3 atoms, 10×10×10 k-mesh, bands at 4 k-points): 4 s on 4 vCPUs (AMD EPYC).", "Our DFT code, r²SCAN DFPT Γ-point phonons, permittivity and Born charges with their ground state (3 atoms, 432 k-points, further k-points of its own for the field's response): 6 s on 4 vCPUs (AMD EPYC).", "pydefect, finite-size charge corrections, 12 runs: 2 to 3 s each on 4 vCPUs, summing to 28 s.", "Its runs, timed or not, include those on the perfect crystal, and the semilocal search for the defect's structures."]}}